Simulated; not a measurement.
{"formula": "BaYCuTeSe2", "space_group": "Cmcm", "property": "refractive index and optical absorption", "method": {"name": "r²SCAN+rVV10 by independent particles, moved to HSE06's gap, without excitons, local fields, phonons or spin–orbit coupling", "program": "dft", "known_error": "In our tests on 54 crystals with direct gaps over 1.2 eV, it missed the refractive index measured below the gap by 3% on average, while Abbe numbers were about a quarter too high, and absorption near the edge was often only half the measured."}, "notes": ["If p, d or f levels of Te form a band edge, spin–orbit coupling mixes them, which can brighten a weak or forbidden transition, though not one that parity forbids, and can shrink the spread between polarisations.", "The onsets share the error of HSE06's gap. In our tests on 80 compounds of Cu or Ag, HSE06 missed the measured gap by 0.35 eV on average, and was usually too narrow.", "Coordinates of k are in the reciprocal axes of the conventional cell.", "The remaining notes are on the crystal's structure and ground state.", "r²SCAN+rVV10 puts Cu's and Ag's filled d levels too high, so such a compound's gap is typically 0.6 to 1.1 eV too narrow, and can close."], "caution": "Some of these results are doubtful; see the notes after them.", "structure": {"cell": {"a": 4.211, "b": 14.361, "c": 11.127}, "sites": [["Ba", "4c", 0, 0.2317, 0.25], ["Y", "4a", 0, 0, 0], ["Cu", "4c", 0, 0.5294, 0.25], ["Te", "4c", 0, 0.9194, 0.25], ["Se", "8f", 0, 0.3729, 0.5679]], "relaxed_in": "r²SCAN+rVV10", "starting_structure": "a calculated one from the Open Quantum Materials Database"}, "values": {"refractive_index_at_long_wavelengths": 2.61, "electronic_permittivity": 6.82, "refractive_index_at_589_nm": 2.87, "refractive_index_at_589_nm_by_polarisation": {"along a": 2.89, "along b": 2.79, "along c": 2.92}, "birefringence_at_long_wavelengths": 0.103, "birefringence_at_589_nm": 0.126, "abbe_number": null, "onset_of_direct_absorption_at_1_per_μm_eV": 2.29, "onset_above_band_gap_eV": 0.84, "onset_of_direct_absorption_at_10_per_μm_eV": 3.33, "direct_absorption_at_589_nm_per_μm": 0.38, "efficiency_of_an_ideal_solar_cell_0.5_μm_thick_by_direct_absorption_percent": 12.1}, "ground_state": {"method": "r²SCAN+rVV10", "program": "dft", "energy_above_hull_meV_per_atom": 33, "magnetic_order": "none"}, "notes_on_the_results": {"notes": ["Every transition is moved up by 0.52 eV, which makes the least direct gap 1.65 eV, as in HSE06. The band gap in HSE06 is 1.45 eV, and without phonons nothing is absorbed between the two.", "The transition across r²SCAN+rVV10's least direct gap, at the zone-boundary point k = (0, 1, 0), is weak: its Kane energy 2|p|²/m is 0.04 eV, as a mean over polarisations (0.11 along a, 0.00 along b and 0.00 along c). The first transition at that point whose mean Kane energy is 1 eV or more lies 1.75 eV higher.", "Direct absorption that is under 1 per μm, but can still matter in a thick piece, begins at the least direct gap of 1.65 eV.", "Some polarisation reaches 1 per μm at 1.91 eV, and at 2.70 eV all of them do, a spread of 0.79 eV. By axis, it is first reached at 1.91 eV along a, 2.29 eV along b and 2.70 eV along c. In between, the strongest absorption falls back to 0.95 per μm, at 2.12 eV.", "Up to 9 eV, the mean ε₂, smoothed, has peaks of 12 at 3.9 eV and 8.5 at 6.8 eV.", "Light of 589 nm lies above the direct gap, so the index there is the real part of a complex one, which we haven't tested and which can change fast with the wavelength. The mean index rises by 0.1809 from 656 to 486 nm, for an Abbe number of 10.3, which doesn't count, since the crystal absorbs at or near those wavelengths.", "Sunlight (AM1.5G) offers 30.9 mA/cm² above the band gap of 1.45 eV, of which a film 500 nm thick on a mirror, with no reflection at its front, absorbs 11.7 by direct transitions. With only the radiative loss of a perfect absorber with that gap, a film's efficiency would be 12.1%.", "Spin–orbit coupling, which is left out, narrows the least direct gap by 0.15 eV, and may move the onsets by as much."]}, "run_times": {"this_property": ["HSE06 single point with band energies (12 atoms, 81 k-points, bands at 3 k-points): 64 s on 16 vCPUs (AMD EPYC).", "r²SCAN+rVV10 single point with independent-particle optics, 2 runs (12 atoms, 81 k-points): 42 s (1 k-point for the optics, 39 empty bands) and 12 min (80 empty bands) on 4 vCPUs (AMD EPYC).", "Together these used 70 vCPU-minutes."]}}